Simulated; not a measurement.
{"material": "amorphous Ge₂₇As₁₉Se₅₄", "family": "selector and phase-change alloys", "design": {"base": "Se", "second": "Ge", "second_percent": 27, "third": "As", "third_percent": 19, "fourth": null, "fourth_percent": 0}, "nominal_atomic_percent": {"As": 19.0, "Ge": 27.0, "Se": 54.0}, "method": "One cell of this glass, which learned potentials quenched from the melt and DFT then relaxed. One cell's values scatter about the glass's. The melts were cooled under a load, which was chosen to bring six trial glasses near their measured densities. So fast a quench leaves more disorder than a real glass has, and the composition may really crystallise or unmix. VASP then calculated the cells in r²SCAN+rVV10 at one k-point, without spin. A cell counts as relaxed if no force is over 0.15 eV/Å. A learned potential proposes how the ions follow a strain or a field, and directions in which it slides are pinned. That can leave one cell's modulus a fifth too high. The moduli are Voigt's averages, an upper bound. Neighbours are counted within 0.4 Å of the sum of their covalent radii but not across four-membered rings, and their means are over the atoms. The mean bond length averages each kind of bond's median. The formation energy is from the elements' crystals and molecules, whose runs had their own cutoff and k-meshes, with no correction. The electrons' responses are plain r²SCAN's. The spectrum is of independent electrons on a finer mesh, with the empty bands raised by HSE06's shift. Tauc's line is fitted where α is 100,000 to 400,000 per cm. The index is at 1550 nm, from that spectrum alone. The index leaves out the defects' absorption, below the Tauc gap or under 0.25 eV in r²SCAN. A nearly gapless cell's index can be a fifth from the others'.", "check_against_measurements": {"summary": "Against measurements on chalcogenide films and glasses, this method's mean error, and its root-mean-square error in a change, were: density 3% low and 4% (32 cases, and 1 with no value); Young's modulus 14% low and 20% (32 cases); index 7% high and 11% (18 cases); dielectric constant κ 4% high and 24% (8 cases, and 2 with no value); Tauc gap 22% low and 29% (27 cases). Over amorphous materials of all sorts, they were 1% high and 2% for 50 bond lengths, and 1% high and 13% for 53 coordination numbers. Between like materials the Tauc gap did no better than predicting no change. There were too few cases to judge dielectric constant κ. No formation energy or thermal conductivity was compared.", "properties": {"density": {"bar": "met", "least_change_taken_as_resolved": "10%"}, "Young's modulus": {"bar": "missed, with an error in a change of 20%, against a bar of 13% and 44% for predicting no change", "least_change_taken_as_resolved": "22%"}, "refractive index": {"bar": "missed, with an error in a change of 11%, against a bar of 3.5% and 22% for predicting no change", "least_change_taken_as_resolved": "13%"}, "mean bond length": {"bar": "missed, with an error in a change of 2.7% among films, against a bar of 2% and 22% for predicting no change", "least_change_taken_as_resolved": "4%"}, "mean coordination number": {"bar": "missed, with an error in a change of 13% (15% among films), against a bar of 10% and 69% for predicting no change", "least_change_taken_as_resolved": "17%"}}, "failed": {"Tauc gap, between like materials": "an error in a change of 29%, against a bar of 9% and 24% for predicting no change"}}, "atoms_in_the_cell": {"As": 18, "Ge": 26, "Se": 52}, "density_g_per_cm3": 4.469, "youngs_modulus_gpa": 20.188, "mean_coordination": 2.667, "mean_bond_length_angstrom": 2.408, "formation_energy_ev_per_atom": -0.137, "static_dielectric_constant": 11.279, "refractive_index": 2.842, "tauc_gap_ev": 1.404, "bulk_modulus_gpa": 16.702, "shear_modulus_gpa": 7.773, "electronic_dielectric_constant": 7.564, "hse06_gap_between_levels_at_gamma_ev": 1.444, "failures": [], "structure_from_the_learned_potential": {"cubic_cell_side_angstrom": 14.001, "positions_angstrom": {"As": [[6.845, 10.684, 9.776], [9.515, 10.894, 12.679], [12.627, 3.175, 1.547], [0.434, 11.532, 4.248], [6.412, 4.599, 0.757], [0.832, 0.071, 11.159], [3.646, 6.82, 13.449], [10.335, 3.82, 0.611], [1.441, 7.403, 6.589], [8.209, 12.691, 9.869], [2.018, 1.245, 0.219], [5.06, 1.716, 1.48], [6.326, 3.659, 5.419], [2.662, 1.664, 11.841], [8.669, 3.111, 2.363], [4.325, 4.248, 6.915], [4.041, 13.712, 0.339], [7.526, 9.627, 11.914]], "Ge": [[11.121, 9.383, 9.624], [11.97, 13.763, 6.066], [8.064, 9.856, 5.255], [8.281, 7.82, 3.015], [8.816, 12.465, 7.504], [13.682, 5.222, 11.992], [13.449, 5.045, 8.44], [1.77, 11.786, 11.172], [2.798, 11.128, 4.616], [1.029, 0.579, 4.729], [7.102, 3.619, 8.894], [5.291, 7.363, 1.248], [4.214, 10.269, 12.16], [7.437, 1.158, 1.343], [10.702, 3.611, 10.428], [1.532, 13.269, 6.818], [3.3, 8.837, 3.815], [11.397, 9.001, 0.688], [8.106, 9.159, 8.345], [4.455, 1.849, 7.506], [10.006, 13.866, 2.93], [10.227, 1.627, 13.514], [0.005, 9.628, 2.795], [11.942, 6.544, 3.17], [0.698, 8.201, 9.976], [4.416, 0.85, 3.68]], "Se": [[11.353, 5.498, 11.692], [6.86, 8.21, 6.635], [3.016, 11.415, 6.943], [0.667, 13.35, 2.73], [13.367, 12.662, 7.656], [0.307, 3.991, 13.918], [13.061, 1.736, 5.318], [2.39, 0.93, 8.314], [2.246, 10.845, 13.324], [9.31, 7.666, 9.65], [11.442, 3.767, 8.156], [0.17, 13.91, 13.458], [11.24, 13.916, 0.884], [3.838, 11.378, 10.096], [10.753, 8.851, 12.415], [8.204, 3.91, 6.819], [11.353, 1.531, 11.37], [7.537, 6.817, 0.517], [0.054, 10.502, 10.059], [11.142, 12.301, 4.334], [10.012, 10.338, 7.209], [0.52, 7.457, 12.225], [12.311, 6.867, 0.878], [1.753, 8.17, 2.133], [5.936, 1.152, 5.598], [0.753, 4.127, 10.183], [7.963, 1.068, 13.036], [4.693, 0.457, 12.149], [4.495, 7.989, 11.541], [10.086, 0.473, 7.306], [2.595, 2.28, 4.279], [4.367, 12.475, 3.408], [5.044, 5.378, 2.577], [8.386, 4.146, 10.786], [0.757, 5.035, 6.473], [6.116, 11.023, 13.312], [5.304, 9.295, 2.619], [9.531, 9.67, 1.919], [13.05, 10.647, 0.888], [7.812, 13.109, 2.484], [10.349, 11.855, 10.592], [13.184, 4.541, 3.443], [3.553, 7.065, 5.402], [2.619, 7.628, 8.701], [12.615, 8.481, 4.36], [9.788, 1.925, 4.082], [6.116, 1.454, 9.154], [9.781, 6.051, 3.864], [12.884, 7.381, 8.644], [5.293, 5.143, 8.873], [7.003, 11.995, 6.118], [4.828, 4.791, 12.927]]}}, "structure_relaxed_by_dft": {"cubic_cell_side_angstrom": 13.974, "positions_angstrom": {"As": [[6.935, 10.989, 9.57], [9.319, 10.957, 12.633], [12.484, 3.109, 1.497], [0.527, 11.491, 4.222], [6.211, 4.366, 0.783], [0.78, 0.08, 10.962], [3.672, 6.745, 13.464], [10.25, 3.845, 0.484], [1.517, 7.469, 6.58], [8.584, 12.75, 9.994], [1.958, 1.214, 0.099], [5.031, 1.638, 1.349], [6.138, 4.065, 5.545], [2.583, 1.672, 11.657], [8.641, 3.116, 2.271], [4.136, 3.691, 7.073], [3.967, 13.645, 0.228], [7.364, 9.748, 11.669]], "Ge": [[11.132, 8.323, 10.6], [11.989, 13.847, 6.025], [7.935, 10.57, 5.201], [8.192, 7.283, 3.509], [8.906, 12.777, 7.561], [13.6, 5.304, 11.904], [13.335, 5.202, 8.319], [1.761, 11.788, 11.023], [2.907, 11.148, 4.621], [1.193, 0.571, 4.794], [6.914, 3.397, 8.993], [5.341, 7.238, 1.315], [4.105, 10.217, 12.164], [7.424, 1.126, 1.27], [10.537, 3.782, 10.309], [1.495, 13.281, 6.96], [3.385, 8.832, 3.831], [11.053, 8.886, 1.143], [8.297, 9.395, 8.247], [4.575, 1.146, 7.215], [10.154, 13.89, 2.728], [10.167, 1.664, 13.323], [0.041, 9.59, 2.77], [12.04, 6.4, 3.314], [0.727, 8.237, 9.907], [4.681, 0.952, 3.665]], "Se": [[11.248, 5.71, 11.61], [7.039, 8.558, 6.448], [2.954, 11.366, 6.967], [0.784, 13.347, 2.746], [13.245, 12.499, 7.514], [0.124, 3.811, 13.666], [13.198, 1.791, 5.345], [2.283, 0.935, 8.476], [2.116, 10.895, 13.241], [9.109, 7.531, 9.433], [11.288, 4.016, 8.043], [0.188, 13.769, 13.328], [11.287, 13.901, 0.61], [3.854, 11.24, 10.041], [9.862, 8.656, 13.076], [8.007, 4.144, 7.009], [11.345, 1.723, 11.202], [7.549, 6.529, 0.733], [0.02, 10.499, 9.95], [11.234, 12.393, 4.239], [9.972, 10.659, 6.939], [0.446, 7.532, 12.182], [12.088, 6.791, 1.004], [1.895, 8.31, 2.016], [6.603, 1.728, 4.869], [0.68, 4.268, 10.05], [7.904, 1.066, 12.916], [4.58, 0.354, 11.979], [4.457, 7.94, 11.545], [10.132, 0.787, 7.144], [2.784, 2.27, 4.355], [4.616, 12.484, 3.566], [4.767, 5.209, 2.503], [8.269, 4.195, 10.815], [0.693, 5.158, 6.363], [6.032, 11.018, 13.257], [5.454, 9.165, 2.695], [9.404, 9.372, 2.754], [12.764, 10.522, 0.972], [7.953, 13.084, 2.406], [10.561, 11.402, 10.584], [13.363, 4.442, 3.305], [3.564, 6.984, 5.356], [2.658, 7.529, 8.73], [12.796, 8.369, 4.433], [10.234, 2.074, 3.702], [6.339, 1.115, 8.998], [10.006, 5.782, 4.278], [12.84, 7.554, 8.518], [4.945, 4.677, 9.088], [6.904, 12.528, 6.398], [4.814, 4.733, 12.797]]}}, "run_times": ["melt and quench on a learned NEP in LAMMPS, and an anneal on PET-MAD-S 1.6, 6 runs (96 to 104 atoms): 744 to 1,178 s each on 4 vCPUs (AMD EPYC, Intel Xeon).", "r²SCAN+rVV10 relaxation in VASP, 6 runs (96 to 104 atoms): 502 to 2,324 s each on 16 vCPUs (AMD EPYC, Intel Xeon).", "r²SCAN response to a field in VASP, 4 runs (96 to 104 atoms): 1,009 to 3,881 s each on 16 vCPUs (AMD EPYC, Intel Xeon).", "r²SCAN+rVV10 force constants in VASP, 4 runs (96 to 104 atoms): 433 to 728 s each on 16 vCPUs (AMD EPYC, Intel Xeon).", "r²SCAN+rVV10 elastic constants in VASP, 6 runs (96 to 104 atoms): 774 to 1,220 s each on 16 vCPUs (AMD EPYC).", "HSE06 levels in VASP, 4 runs (96 to 104 atoms): 167 to 208 s each on 16 vCPUs (AMD EPYC, Intel Xeon).", "r²SCAN optical spectrum in VASP, 4 runs (96 to 104 atoms): 348 to 628 s each on 16 vCPUs (AMD EPYC, Intel Xeon)."]}